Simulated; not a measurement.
{"formula": "Hg2ZnBr6", "space_group": "C2/c", "property": "relaxed structure and formation energy", "method": {"name": "r²SCAN+rVV10", "program": "dft"}, "notes": ["The values with spin–orbit coupling rest on a further run, with no atom moved. All the others leave it out.", "The hull is built from a list of measured and predicted phases of these elements, in the same method. Most of those were relaxed by a learned potential and then loosely by DFT, which in a few left the potential's cell as it was.", "A label such as Br1 counts that element's sites, in the structure's order.", "The formation energy is relative to solid Hg, hcp Zn and solid Br₂.", "Our list of phases has no other structure of this formula, so none was compared.", "The gap of a halide in r²SCAN+rVV10 is typically 25 to 35% too narrow, by our tests."], "caution": "Some of these results are doubtful; see the notes after them.", "values": {"formation_energy_eV_per_atom": -0.665, "energy_above_hull_meV_per_atom": 34, "cohesive_energy_eV_per_atom": 2.0, "band_gap_eV": 2.33, "gap_is_direct": false, "least_direct_gap_eV": 2.44, "density_g_per_cm3": 5.64, "volume_Å3_per_atom": 30.97, "magnetic_order": "none", "formation_energy_with_spin_orbit_eV_per_atom": -0.661, "band_gap_with_spin_orbit_eV": 2.27, "least_direct_gap_with_spin_orbit_eV": 2.34, "dimensions_of_bonding": 3, "is_polar": false, "nearest_neighbours_Å": {"Zn–Br": 2.38, "Hg–Br": 2.53}, "neighbours": {"Hg": "5 Br (4 at 2.53 to 2.86 and 1 at 3.37 Å) [1 more Br at 3.58 Å]", "Zn": "4 Br (2 at 2.38 and 2 at 2.47 Å) [ZnBr₄ tetrahedron, angles 102 to 132°]", "Br1": "1 Zn at 2.47 Å and 1 Hg at 2.59 Å (Zn–Br–Hg 96°)", "Br2": "1 Zn at 2.38 Å and 2 Hg at 2.80 and 3.37 Å", "Br3": "2 Hg at 2.53 and 2.86 Å (99° apart)"}, "shortest_distances_of_other_pairs_Å": {"Hg–Zn": 3.77}, "lowest_mixture_of_other_formulas": [{"formula": "HgBr2", "space_group": "Cmc2_1", "share_of_atoms": 0.667, "formation_energy_eV_per_atom": -0.542, "structure_is_from": "the Materials Project"}, {"formula": "ZnBr2", "space_group": "I4_1/acd", "share_of_atoms": 0.333, "formation_energy_eV_per_atom": -1.011, "structure_is_from": "the Materials Project"}], "energy_above_that_mixture_meV_per_atom": 34}, "structure": {"cell": {"a": 14.6, "b": 13.881, "c": 6.42, "beta": 121.02}, "sites": [["Hg", "8f", 0.2151, 0.0926, 0.442], ["Zn", "4e", 0, 0.3195, 0.25], ["Br", "8f", 0.1206, 0.4171, 0.6103], ["Br", "8f", 0.116, 0.2501, 0.1339], ["Br", "8f", 0.124, 0.0835, 0.6863]], "relaxed_in": "r²SCAN+rVV10", "before_relaxation": {"source": "a calculated one from the Alexandria database", "space_group": "C2/c", "cell": {"a": 15.049, "b": 14.788, "c": 7.117, "beta": 116.85}, "sites": [["Hg", "8f", 0.2316, 0.0837, 0.4351], ["Zn", "4e", 0, 0.2794, 0.25], ["Br", "8f", 0.0948, 0.3737, 0.5611], ["Br", "8f", 0.1008, 0.1925, 0.1272], ["Br", "8f", 0.1998, 0.0873, 0.7684]]}}, "notes_on_the_results": {"notes": ["DFT reaches this structure both by itself and after a learned potential has taken the relaxation's first steps. No distortion of lower symmetry was looked for, except any that an order of spins or orbitals brings, so the crystal may be unstable against one.", "The crystal's relaxation moved far from the starting structure.", "Through its 5 Br, Hg shares edges with 1 Hg and 1 Zn, and corners with 2 Hg (Hg–Br–Hg 99°) and 1 Zn. Through its 4 Br, Zn shares edges with 2 Hg, and corners with 2 Hg.", "No moments survive from a start with parallel spins.", "The band gap is indirect, from the zone-boundary point k = (0, 1, 0) to Γ. The least direct gap lies at Γ. Here k is in the reciprocal axes of the conventional cell."], "on_the_method": {"known_error": "On compounds with a large volume per atom in our tests, it missed measured formation enthalpies by 0.06 eV per atom and volumes by 1.7% on average. Its competing phases and elements may have used any of our builds. Put on one zero, their energies agreed within 0.13 meV per atom in nine of ten, but about one magnetic run in fifty ended in another state."}}, "run_times": {"relaxation_and_ground_state": ["The learned potential PET-MAD, first guess at the structure, which DFT may not use (18 atoms): 12 s on 4 vCPUs (AMD EPYC).", "r²SCAN+rVV10 single point, 3 runs (18 atoms): from 9 s (18 k-points, spin-polarised) to 11 s (81 k-points) on 16 vCPUs (Intel Xeon), summing to 31 s.", "r²SCAN+rVV10 single point (18 atoms, 12 k-points): 15 s on 4 vCPUs (Intel Xeon).", "r²SCAN+rVV10 relaxation, 4 runs (18 atoms): from 5 s (12 k-points, 2 steps) to 29 s (12 k-points, 11 steps) on 16 vCPUs (Intel Xeon), summing to 67 s.", "r²SCAN+rVV10 single point with band energies, 2 runs (18 atoms, 18 k-points): 13 s (bands at 21 k-points) and 22 s (bands at 61 k-points) on 16 vCPUs (Intel Xeon).", "r²SCAN+rVV10+SOC single point with band energies (18 atoms, 12 k-points, bands at 12 k-points): 12 s on 16 vCPUs (Intel Xeon).", "Together these used 40 vCPU-minutes."]}}